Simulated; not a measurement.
{"formula": "CaLaAgTe3", "space_group": "P2_1/m", "property": "point defect", "of": {"defect": "Ag on Ca's site"}, "method": {"name": "HSE06 supercell at one k-point, with the atoms held where r²SCAN+rVV10 left them after a search in PBEsol, and corrected for its size", "program": "VASP 6.6.1, with our DFT code for the band gap and the permittivities, and pydefect 0.10.1 for the correction", "known_error": "This sort of defect wasn't checked systematically, but donors' levels deeper than 0.1 eV were 0.3 eV from measured ones on average, and anion vacancies' 0.5 eV; it binds localised holes less deeply than our study in r²SCAN, by up to 2 eV in the widest gaps."}, "notes": ["Charges from +1 to −3 were calculated, in a supercell of 48 atoms whose images lie 11.7 Å apart. There, at one mean-value k-point, away from Γ, VASP relaxed 19 defect structures with PBEsol, and then, with r²SCAN+rVV10, the best at each charge that the defect held. A relaxation stops, often at its first step in the second functional, once it is predicted to gain under 4 meV more in the first or 8 meV in the second, and that gain is counted. One that runs out of steps may have up to 50 meV left. The size correction (after Kumagai and Oba) uses a static permittivity of 12.6 to 17.5 by axis.", "Only the nearest neighbours are listed, so longer bonds may be left out.", "A shallow level's depth isn't the hybrid's own, since the model takes its mass and permittivity from the study in r²SCAN.", "The remaining notes are on the crystal's structure and ground state.", "r²SCAN+rVV10 puts Cu's and Ag's filled d levels too high, so such a compound's gap is typically 0.6 to 1.1 eV too narrow, and can close.", "With spin–orbit coupling a gap in r²SCAN+rVV10 is usually too narrow, so it needn't be nearer the real one than the gap without."], "caution": "Some of these results are doubtful; see the notes after them.", "structure": {"cell": {"a": 8.944, "b": 4.37, "c": 9.805, "beta": 102.97}, "sites": [["Ag", "2e", 0.0803, 0.25, 0.0794], ["Ca", "2e", 0.6685, 0.25, 0.6651], ["La", "2e", 0.1865, 0.25, 0.7419], ["Te", "2e", 0.0867, 0.25, 0.3697], ["Te", "2e", 0.5815, 0.25, 0.3374], ["Te", "2e", 0.7459, 0.25, 0.9963]], "relaxed_in": "r²SCAN+rVV10", "starting_structure": "a calculated one from the Alexandria database"}, "values": {"host_band_gap_eV": 1.25, "stable_charges": [0, -1], "further_charges_may_be_stable": true, "transition_levels": [{"charges": "0/-1", "above_valence_band_eV": 0.03, "below_conduction_band_eV": 1.22, "kind": "shallow acceptor"}]}, "ground_state": {"method": "r²SCAN+rVV10", "program": "our DFT code", "energy_above_hull_meV_per_atom": 21, "magnetic_order": "none"}, "notes_on_the_results": {"notes": ["VASP then ran HSE06 on three of the defect's structures and on the perfect cell, with the atoms held. Those are the states that were stable in r²SCAN or might become so, with any other spin that lay lowest in PBEsol but that neither of the two could hold, and the hybrid hasn't tested any other charge. The valence-band top is the perfect cell's highest level, moved by r²SCAN's step from its k-point to the true top, and the gap of 1.3 eV is HSE06's by our DFT code. These values leave out spin–orbit coupling, which narrows the ground state's gap by 0.20 eV.", "As the Fermi level rises through the gap, the defect's charge goes from 0 to −1. (0/−1) is shallow: no deeper state of its hole was found, and a hydrogen-like model with a calculated band mass of 0.52 free-electron masses binds it by roughly 0.031 eV. No positive state was found to be stable in the gap (but no starting structure put a second hole into the first one's distortion).", "Counting from the valence-band top, the study from r²SCAN+rVV10's energies, in the same gap, has (0/−1) at 0.10 eV. That study's energy at a charge of 0 isn't plain r²SCAN's, whose self-interaction tends to spread a carrier. The trapped hole's energy is taken from its orbital, as calculated in the same structure without that carrier.", "At a charge of −1, it has 3 Te at 2.80 Å, where Ca had 6 Te at 3.12 to 3.17 Å and 2 Ag at 3.68 Å (of which 2 Ag are now 4.33 to 4.37 Å away and 3 Te are now 3.63 to 3.72 Å away), and lies 0.9 Å off the site.", "Where Ag has a partly filled d or f shell, its levels are less sure, since its structures and spins come from semilocal functionals, and a hybrid too can misplace such a shell. Much of the conduction-band bottom lies on La, whose 4f levels r²SCAN+rVV10 misplaces, so the defect's levels are less sure than usual.", "These further numbers aren't settled. Another state at a charge of 0 isn't counted, since a carrier has a wide orbital, which in so small a cell gains too much by exchange with itself. If it is counted, then by HSE06's own states, at 0 and −1, (0/−1) lies 0.04 eV above the valence-band top. The energy of so spread a hole depends on the cell. At its one k-point, the perfect crystal's highest filled level lies 0.25 eV below the valence-band top, and the hole gains up to 0.09 eV by exchange with itself."]}, "run_times": {"this_property": ["Our DFT code, r²SCAN single point, 2 runs (12 atoms): 14 s (24 k-points) and 23 s (100 k-points) on 4 vCPUs (AMD EPYC).", "Our DFT code, r²SCAN single point with band energies, 2 runs (12 atoms, 72 k-points): 11 s (bands at 33 k-points) and 19 s (bands at 124 k-points) on 16 vCPUs (AMD EPYC).", "Our DFT code, r²SCAN single point with band energies, 2 runs (12 atoms): 15 s (48 k-points, bands at 4 k-points) and 20 s (72 k-points, bands at 22 k-points) on 4 vCPUs.", "Our DFT code, HSE06 single point with band energies (12 atoms, 48 k-points, bands at 3 k-points): 2.3 min on 32 vCPUs (Intel Xeon).", "Our DFT code, HSE06 single point (12 atoms, 48 k-points): 97 s on 32 vCPUs (Intel Xeon).", "Our DFT code, r²SCAN DFPT Γ-point phonons, permittivity and Born charges with their ground state (12 atoms, 72 k-points, further k-points of its own for the field's response): 1.9 min on 16 vCPUs (AMD EPYC).", "pydefect, finite-size charge corrections, 22 runs: 2 to 3 s each on 4 vCPUs (AMD EPYC), summing to 50 s.", "Its runs, timed or not, include those on the perfect crystal, and the semilocal search for the defect's structures."]}}